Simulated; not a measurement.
{"material": "amorphous Al₄₁La₃₀Y₂₁Hf₈ oxide", "nominal_atomic_percent": {"Al": 16.14, "Hf": 3.15, "La": 11.81, "O": 60.63, "Y": 8.27}, "how_its_cells_were_made": "The learned potential PET-MAD-S 1.6 cooled 6 melts of about 100 atoms (starting temperature 3600 to 4300 K) at 80 to 95 K/ps, with its pressure corrected to DFT's, to 45% of their starting temperature, and then to 300 K in a few ps. VASP, in r²SCAN+rVV10 without spin, then relaxed each glass's atoms and volume at 0 K. Springs kept the hot anions from pairing. So fast a quench leaves more disorder than a real glass has, and the composition may really crystallise or unmix.", "cells": 6, "density": {"method": "The volume that VASP's r²SCAN+rVV10 gave after the learned potential's quench.", "known_error": "It was 4% from the measured density (root mean square) in 45 oxide glasses and dense films.", "g_per_cm3": 5.24}, "thermal_conductivity": {"method": "Calculated by the harmonic theory of Allen and Feldman, in r²SCAN+rVV10 without spin, by our plane-wave PAW DFT code. That relaxed each cell's atoms again at its volume, to 0.003 eV/Å, and found its force constants by perturbation theory, at 500 eV and Γ. They were interpolated to 4×4×4 wavevectors, with the long-ranged forces of the Born charges. A mode's diffusivity sums its couplings to the others by the heat flux, and we gave that sum's delta function a Gaussian's standard deviation of 1.1 meV, which is four spacings of the lower half of the modes. The modes have Bose–Einstein statistics, and the structure is frozen at every temperature. Anharmonicity, the long free paths of sound waves, any electrons' heat and a film's interfaces are left out.", "known_error": "It usually reads low, and it failed its check on films. For about 55 bulk oxide glasses at room temperature, it gave a median 0.8 of the measured value, and 0.65 to 1.1 for eight in ten. About a quarter of those were measured as diffusivities, which we multiplied by our own heat capacities. For 19 oxide and nitride films the median was 0.8 too, but that range was 0.5 to 1.6, and it predicted the changes between one laboratory's films no better than assuming none. In–Zn and In–Ga–Zn oxides read 0.45 to 0.75, and no oxide of Hf or Zr could be checked. Other temperatures are nearly unchecked, and the cold values can be much lower still, as Si₃N₄'s was at 100 K.", "numerical_tests": "In tests on three to fourteen oxide cells each, other k-points, a higher cutoff or HSE06 moved the value at 300 K by under 2%. Twice the atoms moved Al₂O₃'s by 2%, and SiO₂'s by −1 ± 8%. VASP's force constants, with our own sum, agreed within 3% in two cells.", "at_300_k_w_per_m_k": 0.8, "its_standard_error_over_the_cells": 0.01, "by_cell_at_300_k_w_per_m_k": {"1": 0.826, "2": 0.763, "3": 0.804, "4": 0.82, "5": 0.802, "6": 0.784}, "thermal_diffusivity_at_300_k_mm2_per_s": 0.355, "by_temperature_w_per_m_k": {"100 K": 0.396, "150 K": 0.552, "200 K": 0.665, "250 K": 0.744, "300 K": 0.8, "400 K": 0.869, "500 K": 0.908, "600 K": 0.931}}, "minimum_thermal_conductivity": {"method": "Cahill and Pohl's formula, for comparison, with the speeds of sound from Voigt's averages of VASP's r²SCAN+rVV10 elastic constants. For those a learned potential proposed how the ions follow a strain.", "known_error": "For about 75 oxides and nitrides, the value at 300 K was a median 1.0 times the measured one, and 0.7 to 1.6 for eight in ten. Such cells' Young's moduli average about a fifth under the measured ones, so the speeds are probably a tenth low.", "longitudinal_and_transverse_speeds_km_per_s": [5.32, 2.79], "at_300_k_w_per_m_k": 0.94, "at_high_temperature_w_per_m_k": 1.1}, "thermodynamics": {"method": "Our harmonic sums over the same r²SCAN+rVV10 modes of our DFT code, at constant volume.", "known_error": "They weren't checked against measurements. They leave out anharmonicity, expansion, the glass transition and the configurational entropy.", "heat_capacity_j_per_g_k": {"100 K": 0.18, "150 K": 0.269, "200 K": 0.339, "250 K": 0.39, "300 K": 0.429, "400 K": 0.479, "500 K": 0.508, "600 K": 0.526}, "vibrational_entropy_at_300_k_j_per_k_and_mole_of_atoms": 19.9, "zero_point_energy_mev_per_atom": 69.6}, "vibrations": {"method": "Our sums over the same harmonic r²SCAN+rVV10 modes and Allen–Feldman diffusivities of our DFT code, with the cells pooled. A participation ratio is 1 where all atoms share a mode's energy equally.", "known_error": "They weren't checked against measurements. In four cells of various glasses, VASP's wavenumbers agreed within about 5 cm⁻¹ (root mean square). So small a cell describes the lowest band poorly, and overstates a localised mode's participation ratio.", "columns": ["per cent of the modes", "their mean diffusivity in mm²/s", "per cent of the conductivity at 300 K", "their mean participation ratio at Γ", "per cent of the infrared intensity at Γ, by the Born charges of every cell"], "by_wavenumber_per_cm": {"0 to 50": [1.7, 0.85, 5.5, 0.15, 0.3], "50 to 100": [7.8, 0.493, 14.2, 0.19, 1.5], "100 to 150": [9.4, 0.412, 14.2, 0.27, 3.1], "150 to 200": [9.0, 0.367, 11.7, 0.38, 5.5], "200 to 250": [8.4, 0.33, 9.4, 0.42, 7.3], "250 to 300": [8.0, 0.313, 8.2, 0.41, 9.5], "300 to 350": [7.7, 0.33, 7.9, 0.4, 9.3], "350 to 400": [7.3, 0.349, 7.4, 0.38, 9.2], "400 to 450": [6.8, 0.348, 6.4, 0.37, 7.6], "450 to 500": [5.9, 0.315, 4.6, 0.34, 7.8], "500 to 550": [4.6, 0.304, 3.2, 0.31, 4.7], "550 to 600": [4.0, 0.267, 2.2, 0.27, 5.2], "600 to 650": [3.6, 0.216, 1.5, 0.23, 4.6], "650 to 700": [3.4, 0.171, 1.0, 0.18, 4.5], "700 to 750": [3.8, 0.17, 1.0, 0.15, 6.4], "750 to 800": [3.5, 0.187, 0.9, 0.15, 5.8], "800 to 850": [2.6, 0.201, 0.6, 0.13, 4.0], "850 to 900": [1.5, 0.112, 0.2, 0.06, 2.5], "900 to 950": [0.7, 0.046, 0.0, 0.03, 1.0], "950 to 1000": [0.1, 0.074, 0.0, 0.03, 0.2]}}, "dielectric_response": {"method": "Perturbation theory in r²SCAN+rVV10 by our DFT code, on a shifted 2×2×2 mesh, with the ions' part from the harmonic modes at Γ. One soft mode can dominate that part in a cell, so these are medians over every cell.", "known_error": "These weren't themselves checked against measurements. In 356 oxide cells both constants were a median 2% above those of a method in VASP, whose static constant erred by about 25% against measured oxides. That one was 1.6 to 1.8 times too high for five of nine films with much La or Zr, and only 0.4 to 0.6 of the four highest measured constants, those of Nb₂O₅, SrTa₂O₆, LaLuO₃ and a bismuth borate.", "electronic_dielectric_constant": 3.62, "static_dielectric_constant": 18.1, "mean_born_charges_e": {"Al": 2.7, "Hf": 4.57, "La": 4.02, "O": -2.25, "Y": 3.68}}, "run_times": ["r²SCAN+rVV10 relaxation, perturbation theory with a field and Allen–Feldman sums in our DFT code, 6 runs (99 to 102 atoms): 564 to 669 s each on 16 vCPUs (AMD EPYC)."]}